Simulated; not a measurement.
{"formula": "CsRb2CdH5", "space_group": "I4/mcm", "property": "point defect", "of": {"defect": "Li on Cd's site"}, "method": {"name": "r²SCAN supercell at one k-point, searched from several starting structures in PBEsol, corrected for its size, and set against HSE06's band edges", "program": "VASP 6.6.1, with our DFT code for the band edges and the permittivity, and pydefect 0.10.1 for the correction", "known_error": "Twenty-four acceptors' levels were 0.26 eV from measured ones on average, and mostly too deep; formation energies were 0.5 eV off for Schottky and Frenkel pairs, nearly all in halides, and a like calculation of neutral oxygen vacancies was 0.8 eV off."}, "notes": ["Charges from +1 to −1 were calculated, in a supercell of 72 atoms whose images lie 11.4 Å apart. There, at one mean-value k-point, away from Γ, VASP relaxed twelve defect structures with PBEsol, and then, with r²SCAN, the best at each charge that the defect held. A relaxation stops, often at its first step in the second functional, once it is predicted to gain under 4 meV more in the first or 8 meV in the second, and that gain is counted. One that runs out of steps may have up to 50 meV left. The size correction (after Kumagai and Oba) uses a static permittivity of 7.4 to 8.1 by axis.", "This Li has no valence electron left to give once the defect's charge is −1, so at +1 the further holes are on the host's atoms. Only the nearest neighbours are listed, so longer bonds may be left out. HSE06 often makes so wide a gap too narrow, by a few tenths of an eV or, in the widest, by over 2 eV, so levels may lie further from one edge or both than is given, and one just inside the true gap may be missed. The edges' error also passes into the formation energies of charged states, and of those with a shallow or localised carrier.", "The remaining notes are on the crystal's structure and ground state.", "The gap in r²SCAN is typically 20 to 30% too narrow, by our tests."], "caution": "Some of these results are doubtful; see the notes after them.", "values": {"host_band_gap_eV": 3.79, "stable_charges": [1, -1], "further_charges_may_be_stable": true, "transition_levels": [{"charges": "+1/-1", "above_valence_band_eV": 1.5, "below_conduction_band_eV": 2.29}], "formation_energy_with_fermi_level_at_valence_band_top_eV": {"+1": -0.15, "-1": 2.84}, "formation_energy_with_fermi_level_in_mid_gap_eV": 0.95, "growth_for_these_energies": {"chemical_potentials_from_elements_at_0_K_eV": {"Li": -0.62, "Cd": -0.09}, "in_equilibrium_with": ["solid Cs₃CdH₅ from the Materials Project", "solid Rb₃Cd₁₆ (structure by analogy)", "solid LiH from the Materials Project", "solid RbH from the Materials Project"]}}, "structure": {"cell": {"a": 8.079, "c": 12.334}, "sites": [["Cs", "4a", 0, 0, 0.25], ["Rb", "8h", 0.1804, 0.6804, 0], ["Cd", "4b", 0, 0.5, 0.25], ["H", "4c", 0, 0, 0], ["H", "16l", 0.1269, 0.6269, 0.3413]], "relaxed_in": "r²SCAN", "starting_structure": "a calculated one from the Alexandria database"}, "ground_state": {"method": "r²SCAN", "program": "our DFT code", "energy_above_hull_meV_per_atom": 0, "magnetic_order": "none"}, "notes_on_the_results": {"notes": ["Aligned by the mean electrostatic potential, HSE06's valence-band top lies 0.46 eV below r²SCAN's, and its conduction-band bottom 0.16 eV above r²SCAN's, whose gap is 3.16 eV with the supercell's settings. Unless it is said below, a deep level stays put while those edges move, so its depth changes by that edge's shift.", "The level (+1/−1) takes more than one electron at once (negative U), and there the charge 0 lies 0.24 eV higher with its hole self-trapped (and its self-interaction taken out).", "At a charge of −1, it has 4 H at 1.92 Å, where Cd had 4 H at 1.84 Å. At a charge of +1, it has 2 H at 1.68 Å, where Cd had 4 H at 1.84 Å (of which 2 H are now 2.23 to 2.26 Å away), and lies 0.6 Å off the site, and 2 H atoms have moved 1.1 to 1.2 Å off their sites, and two H have formed a bond of 0.75 Å.", "By these energies the crystal can't form from H₂ at 1000 K and 1 bar (−0.71 eV for H), so the growth that needs the least of that gas is taken, whether or not it is the best.", "The following capture's numbers are only for information, and aren't settled, since one of its two states is never stable. At a charge of 0 the defect can capture an electron from the conduction-band bottom, which frees 2.53 eV. The atoms then move, by 7.0 amu^½ Å in mass-weighted distance, and give 2.38 eV to phonons, so the emission peaks at 0.15 eV. Of that relaxation, 0.29 eV is the correction for the cell's size, mostly for the ions' polarisation beyond it. The motion and its forces are only those within the cell. By the forces that set off that motion, the phonons' mean energy is 28 meV, and so the Huang–Rhys factor is 84. That makes the band 0.61 eV wide at half its height in the cold, and 0.87 eV at 300 K. The two states' parabolas cross 0.00 eV up, which is the classical barrier to capture without light. Any error in HSE06's gap passes into these energies. This capture is at the level (0/−1), 1.26 eV above the valence-band top and 2.53 eV below the conduction-band bottom. That isn't among the levels above, since the state at a charge of 0 misses being stable by 0.24 eV where it comes nearest. In that state the hole traps itself. Two H that were 3.21 Å apart move by 1.0 and 1.4 Å, and join into H₂ with a bond of 0.91 Å. The unpaired electron lies in and around the two sites that they came from, and the two H have 21% of the part of its orbital that lies within spheres about the atoms.", "At a charge of 0 the hole is trapped on the sites of two H that were 3.21 Å apart and have joined into H₂, and its level is taken to move with the valence-band top. The orbital beside those two H is unlike the valence band's, so a better functional would move the two differently, and the energy is less certain than usual. Zero-point motion, which is large for H, is left out.", "The charge 0 misses being stable by hardly more than its level is taken to move, if at all, so it may be stable, and the negative U isn't settled.", "With the Fermi level at the valence-band top, the formation energy is 1.59 eV at a charge of 0. By these runs that charge is never stable.", "With the Fermi level less than 0.15 eV above the valence-band top, or less than 0.94 eV below the conduction-band bottom, its energy is below zero, so it would form until it had pushed the Fermi level back."]}, "run_times": {"this_property": ["Our DFT code, r²SCAN single point (18 atoms, 3×3×3 k-mesh): 7 s on 4 vCPUs (Intel Xeon).", "Our DFT code, HSE06 single point with band energies (18 atoms, 16 k-points, bands at 1 k-point): 44 s on 16 vCPUs (Intel Xeon).", "Our DFT code, r²SCAN single point with band energies (18 atoms, 75 k-points, bands at 4 k-points): 11 s on 4 vCPUs (Intel Xeon).", "Our DFT code, r²SCAN DFPT Γ-point phonons, permittivity and Born charges with their ground state (18 atoms, 3×3×3 k-mesh, further k-points of its own for the field's response): 42 s on 16 vCPUs (Intel Xeon).", "pydefect, finite-size charge corrections, 23 runs: 1 to 5 s each on 4 vCPUs (AMD EPYC), summing to 53 s.", "Its runs, timed or not, include those on the perfect crystal, and any on an element, but not those behind its hull of competing phases."]}}